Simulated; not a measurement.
{"formula": "Mo3Al8", "space_group": "C2/m", "property": "core-level shift in X-ray photoemission", "of": {"line": "Mo 3d", "reference": "molybdenum, in space group 229"}, "method": {"name": "r²SCAN without spin–orbit coupling, with a core electron lifted to the Fermi level on one atom in a supercell of 55 atoms, and the valence electrons relaxed (ΔSCF). Our own script subtracts the reference crystal's result", "program": "VASP 6.6.1", "known_error": "In our tests on 43 lines of metals it missed the measured shifts by 0.3 eV on average, and Pd's and Pt's in intermetallics were about 0.6 too high."}, "notes": ["The sites of Mo are numbered as the structure lists them, and a value without a site is the mean over its atoms.", "A positive shift is a higher binding energy than the reference's. The initial-state part is from the level's depth in the ground state, and the screening part is positive where the hole is screened less well than in the reference. Satellites, vibrations and surfaces are left out.", "The level's depth is from the crystal's own cell, and the screening part from two runs of the supercell with the same settings, with the hole and without. There the hole's atom is a species of its own, and the others may have softer PAW files.", "The reference was calculated at its measured structure."], "caution": "The crystal's structure or ground state is in some doubt; see the notes after the results.", "values": {"binding_energy_from_the_fermi_level_eV": 227.34, "binding_energy_shift_eV": -0.56, "initial_state_part_eV": -0.74, "screening_part_eV": 0.18, "binding_energy_from_the_fermi_level_by_site_eV": {"Mo1": 227.63, "Mo2": 227.19}, "binding_energy_shift_by_site_eV": {"Mo1": -0.27, "Mo2": -0.71}, "initial_state_part_by_site_eV": {"Mo1": -0.45, "Mo2": -0.89}, "screening_part_by_site_eV": {"Mo1": 0.18, "Mo2": 0.18}, "counted_from": "the Fermi level", "reference_counted_from": "the Fermi level"}, "structure": {"cell": {"a": 9.174, "b": 3.632, "c": 10.027, "beta": 100.9}, "sites": [["Mo", "2a", 0, 0, 0], ["Mo", "4i", 0.0947, 0, 0.6595], ["Al", "4i", 0.1865, 0, 0.2777], ["Al", "4i", 0.2723, 0, 0.9098], ["Al", "4i", 0.3681, 0, 0.5418], ["Al", "4i", 0.4604, 0, 0.1795]], "relaxed_in": "r²SCAN", "starting_structure": "a calculated one from the Materials Project"}, "ground_state": {"method": "r²SCAN", "program": "our DFT code", "energy_above_hull_meV_per_atom": 0, "magnetic_order": "none"}, "notes_on_the_results": {"notes": ["The supercell has few carriers with which to screen the hole at Mo1 and Mo2, and its Fermi level rises by 0.3 eV, so the energy may be too high by up to that much.", "The remaining notes are on the crystal's structure and ground state.", "The ground state's bands, in r²SCAN, touch or overlap only slightly, and that functional can close a real gap."]}, "run_times": {"this_property": ["VASP, r²SCAN ground state with its core levels, 2 runs: 26 s (1 atom, 24×24×24 k-mesh) and 2.9 min (11 atoms, 540 k-points) on 16 vCPUs (AMD EPYC).", "VASP, r²SCAN ΔSCF core-level binding energy from a ground state and a core-hole run, 3 runs: from 4.3 min (27 atoms, 4×4×4 k-mesh) to 16 min (55 atoms, 36 k-points) on 16 vCPUs (AMD EPYC), summing to 27 min.", "Together these used 8.2 vCPU-hours.", "Its runs, timed or not, include those on its reference."]}}